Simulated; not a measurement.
{"formula": "ZrPtGa", "space_group": "P-62m", "property": "relaxed structure and formation energy", "method": {"name": "r²SCAN", "program": "dft", "known_error": "On alloys and other crystals with few anions or none in our tests, it missed measured formation enthalpies by 0.05 eV per atom and volumes by 1.5% on average. Its competing phases and elements may have used one too. Put on one zero, their energies agreed within 0.13 meV per atom in nine of ten, but about one magnetic run in fifty ended in another state."}, "notes": ["A learned potential took the relaxation's first steps, and DFT finished it. No distortion of lower symmetry was looked for, except any that an order of spins or orbitals brings, so the crystal may be unstable against one.", "The values with spin–orbit coupling rest on a further run, with no atom moved. All the others leave it out.", "The hull is built from a list of measured and predicted phases of these elements, in the same method. Most of those were relaxed by a learned potential and then loosely by DFT, which in a few left the potential's cell as it was.", "In our tests the cohesive energies of 22 transition metals missed by 0.4 eV per atom on average, and a compound carries its elements' errors in proportion.", "The states at the Fermi level are averaged over about 0.1 eV.", "A label such as Pt1 counts that element's sites, in the structure's order.", "The formation energy is relative to ω-Zr (lower in r²SCAN than its usual form), fcc Pt and α-Ga.", "A real form can lie above another if it is made at high pressure or temperature. DFT can also misrank two forms, as r²SCAN puts rutile above anatase, and hcp Co above bcc."], "values": {"formation_energy_eV_per_atom": -1.071, "energy_above_hull_meV_per_atom": 9, "cohesive_energy_eV_per_atom": 5.81, "band_gap_eV": 0.0, "states_at_fermi_level_per_eV_per_atom": 0.21, "unenhanced_sommerfeld_coefficient_mJ_per_K2_per_mol_of_atoms": 0.5, "density_g_per_cm3": 11.2, "volume_Å3_per_atom": 17.59, "magnetic_order": "none", "formation_energy_with_spin_orbit_eV_per_atom": -1.069, "band_gap_with_spin_orbit_eV": 0.0, "states_at_fermi_level_with_spin_orbit_per_eV_per_atom": 0.23, "dimensions_of_bonding": 3, "is_polar": false, "nearest_neighbours_Å": {"Pt–Ga": 2.6, "Zr–Pt": 2.83}, "neighbours": {"Zr": "5 Pt at 2.83 Å, 6 Ga (2 at 3.01 and 4 at 3.07 Å) and 2 Zr at 3.60 Å", "Pt1": "6 Ga at 2.60 Å and 3 Zr at 2.83 Å", "Pt2": "3 Ga at 2.66 Å and 6 Zr at 2.83 Å", "Ga": "4 Pt (2 at 2.60 and 2 at 2.66 Å) and 6 Zr (2 at 3.01 and 4 at 3.07 Å)"}, "shortest_distances_of_other_pairs_Å": {"Ga–Ga": 3.26, "Pt–Pt": 3.6}, "lowest_mixture_of_other_formulas": [{"formula": "Zr2PtGa2", "space_group": "P4/mbm", "share_of_atoms": 0.556, "formation_energy_eV_per_atom": -0.919, "structure_is_from": "Alexandria"}, {"formula": "Pt2ZrGa", "space_group": "P6_3/mmc", "share_of_atoms": 0.444, "formation_energy_eV_per_atom": -1.089, "structure_is_from": "our own calculations"}], "energy_above_that_mixture_meV_per_atom": -77}, "structure": {"cell": {"a": 7.128, "c": 3.599}, "sites": [["Zr", "3f", 0.3964, 0, 0], ["Pt", "1a", 0, 0, 0], ["Pt", "2d", "1/3", "2/3", 0.5], ["Ga", "3g", 0.7358, 0, 0.5]], "relaxed_in": "r²SCAN", "before_relaxation": {"source": "a calculated one from the Materials Project", "space_group": "P-62m", "cell": {"a": 7.129, "c": 3.601}, "sites": [["Zr", "3f", 0.3965, 0, 0], ["Pt", "1a", 0, 0, 0], ["Pt", "2d", "1/3", "2/3", 0.5], ["Ga", "3g", 0.7355, 0, 0.5]]}}, "notes_on_the_results": {"notes": ["The crystal lies 9 meV per atom above another structure of this formula, one from the Materials Project in space group P-62c. That structure has a formation energy of −1.080 eV per atom and 17.5 Å³ per atom, and is listed with 18 atoms in its primitive cell. On its own mesh of k-points, that structure's gap is zero in r²SCAN. The Materials Project or the COD lists a sample in that space group.", "The relaxed crystal is itself among the listed phases, one from the Materials Project, and the Materials Project or the COD lists a sample in its space group.", "No lower state came from starting with parallel spins."]}, "run_times": {"relaxation_and_ground_state": ["The learned potential PET-MAD, first guess at the structure, which DFT may not use (9 atoms): 11 s on 4 vCPUs (AMD EPYC).", "r²SCAN single point, 5 runs (9 atoms): from 10 s (250 k-points, light settings) to 20 s (686 k-points) on 4 vCPUs (AMD EPYC), summing to 79 s.", "r²SCAN relaxation (9 atoms, 270 k-points, 5 steps): 25 s on 4 vCPUs (AMD EPYC).", "r²SCAN single point with band energies (9 atoms, 396 k-points, bands at 132 k-points): 9 s on 16 vCPUs (AMD EPYC).", "r²SCAN single point with density of states (9 atoms, 128 k-points, 1,024-point k-mesh for the density of states): 18 s on 4 vCPUs (AMD EPYC).", "r²SCAN+SOC single point with density of states (9 atoms, 128 k-points, 1,024-point k-mesh for the density of states): 32 s on 16 vCPUs (AMD EPYC).", "Together these used 20 vCPU-minutes."]}}